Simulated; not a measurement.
{"property": "migration barrier of a dopant or an impurity", "host": "GeO2", "host_structure": "rutile", "guest": "Pt", "defect": "interstitial Pt", "charge": 2, "unpaired_electrons": 0, "choice_of_charge": "A rough first look in r²SCAN tried the charges +2, +1 and 0. This one was taken as the lowest of those over part of the gap. It needn't be the stable one at a given Fermi level.", "definition": "The highest point of the lowest path that was found on which the guest can travel without end in at least one direction, counted from the defect's lowest form (a form is a relaxed local minimum), at a fixed charge and spin. As for diffusion in equilibrium, the path needn't pass through that form, though a guest that starts there has to get out of it first. The guest may take a host atom's site while that atom stays beside it (within 3.3 Å for the lowest form, unless the path has a lower one, and about 4.7 Å on the way, or 0.3 Å more in the larger cell). It leaves out the energy to form the defect, and any trapping at others.", "method": "Plane-wave PAW DFT in our DFT code, on the host's r²SCAN lattice, with the supercell fixed and all atoms free. Forms were relaxed from many starts and joined by climbing-image elastic bands, in r²SCAN at 420 eV, in 96 sites with one mean-value k-point. The search then went on from its low forms and hops in 288 sites with one mean-value k-point. In all it took 74 relaxations and 60 bands in r²SCAN. r²SCAN's barrier is from single points on the deciding structures, at 520 eV with 2×2×2 k-points. HSE06's adds to each of those the change from r²SCAN to HSE06 in the 96-site cell, where both relaxed the forms and the bands. HSE06 had no search of its own. The barrier has no spin polarisation. Single points at 420 eV, with the searches' k-points, then tested the lowest form and the highest saddle against r²SCAN's triplet and, if that lay under 2.5 eV above, against a start with opposite spins. Warnings about magnetism can come from those. A charged cell has a uniform background, and no correction, which would nearly cancel in a barrier. There is no zero-point, thermal, spin–orbit or added dispersion term.", "known_errors": "Against measured barriers of interstitials, r²SCAN missed 13 in covalent semiconductors, mostly silicon, by 0.11 eV on average (at worst 0.75 too low); 5 of H, Li and He in TiO₂, SnO₂ and In₂O₃ by 0.42 eV on average (at worst 1.15 too low); and 10 loosely measured ones, most in nitrides, by 0.43 eV on average (at worst 1.15 too low). HSE06 did about as well. None was of a halogen or in HfO₂, ZrO₂ or Al₂O₃, and a measured barrier can include trapping or be along a harder direction. The search can miss a lower form or path. A second one, with other random starts and twice the effort, moved 3 of 97 barriers by over 0.1 eV. VASP, on the same structures, came within 0.02 eV of 18 r²SCAN barriers of closed-shell defects in hosts with a gap, on average, and 0.11 at worst.", "migration_barrier_eV": {"r2SCAN": 1.52, "HSE06": 1.49}, "r2SCAN_barrier_is_for_travel": "along [0 0 1]", "directions": {"about": "These are r²SCAN's as relaxed, and those by extent count from form A. Directions and planes are in the conventional cell, and stand for their equivalents, which together may span more dimensions than one path does. All but the lowest had a lighter search, and so are upper bounds.", "r2SCAN_barriers_by_extent_of_travel_eV": {"along [0 0 1]": 1.52, "in all three dimensions": 1.7}}, "path": {"about": "Structures and energies here are r²SCAN's as relaxed, before the final single points, and energies count from form A. A letter stands for all of a form's copies by symmetry, and a hop may be taken either way. Up to five of the lowest forms are listed, with those on the path. Other atoms than those named may lie well off their sites.", "forms": {"A": {"r2SCAN_energy_eV": 0.0, "is": "Pt between the sites. Nearest to the guest are 3 O at 1.90 to 1.96 Å, 2 O at 2.25 to 2.30 Å and 1 Ge at 2.29 Å."}, "B": {"r2SCAN_energy_eV": 0.35, "is": "Pt between the sites. Nearest to the guest are 4 O at 1.93 to 2.09 Å, 1 Ge at 2.36 Å and 1 O at 2.39 Å."}, "C": {"r2SCAN_energy_eV": 0.79, "is": "Pt on a site of Ge, with a displaced Ge atom 3.2 Å from it. Nearest to the guest are 6 O at 1.95 to 2.00 Å."}, "D": {"r2SCAN_energy_eV": 0.92, "is": "Pt on a site of Ge, with a displaced Ge atom 3.1 Å from it. Nearest to the guest are 6 O at 1.95 to 1.99 Å."}, "E": {"r2SCAN_energy_eV": 1.51, "is": "Pt between the sites. Nearest to the guest are 5 O at 1.94 to 2.20 Å and 1 Ge at 2.29 Å."}}, "hops": [{"hop": 1, "between": ["A", "B"], "largest_moves": "Pt by 1.1 Å", "r2SCAN_energies_along_it_eV": [0.0, 0.45, 1.07, 0.91, 0.52, 0.35]}, {"hop": 2, "between": ["B", "B"], "largest_moves": "Pt by 1.2 Å", "r2SCAN_energies_along_it_eV": [0.35, 0.83, 1.52, 0.82, 0.35], "is_the_highest": true}], "a_sequence_of_hops_that_repeats": [1, 2, 1], "at_the_highest_saddle": "Nearest to the guest are 4 O at 2.02 to 2.03 Å."}, "r2SCAN_as_relaxed_by_sites_in_the_supercell_eV": {"96": 1.61, "288": 1.52, "96, for the larger cell's form and saddle": 1.61}, "structures": {"about": "The cells are the host's r²SCAN ones. The atoms are those within 4.5 Å of the guest, in Å from it, as r²SCAN relaxed them. The saddle needn't lie beside the lowest form.", "space_group": "P4_2/mnm (136)", "conventional_cell_ang": [[4.41, 0.0, 0.0], [0.0, 4.41, 0.0], [0.0, 0.0, 2.87]], "supercell_ang": [[8.821, 8.821, 8.609], [8.821, -8.821, -8.609], [-8.821, 8.821, -8.609]], "lowest_form": ["Pt 0.00 0.00 0.00", "O 0.36 0.02 -1.87", "O 0.36 0.02 1.87", "O -1.94 0.28 0.00", "O 2.24 0.18 0.00", "Ge -0.76 -2.16 0.00", "O 0.91 2.12 0.00", "Ge 1.79 1.29 -1.56", "Ge 1.79 1.29 1.56", "O 0.94 -2.60 0.00", "O -1.45 -2.00 1.61", "O -1.45 -2.00 -1.61", "O -1.34 2.47 1.44", "O -1.34 2.47 -1.44", "Ge -0.52 -1.06 2.98", "Ge -0.52 -1.06 -2.98", "Ge -2.76 1.17 -1.46", "Ge -2.76 1.17 1.46", "Ge -0.53 3.41 0.00", "O -1.92 0.26 2.89", "O -1.92 0.26 -2.89", "O 0.94 2.15 2.94", "O 0.94 2.15 -2.94", "O 0.85 -2.43 2.86", "O 0.85 -2.43 -2.86", "O 3.03 -1.93 1.44", "O 3.03 -1.93 -1.44", "O 2.61 0.34 2.92", "O 2.61 0.34 -2.92", "Ge 3.91 -1.13 0.00", "Ge 1.80 -3.37 -1.48", "Ge 1.80 -3.37 1.48", "O -3.58 2.02 0.00", "O 3.12 2.51 1.42", "O 3.12 2.51 -1.42", "O -1.71 -3.91 0.00", "O -3.57 -2.42 0.00", "O -4.08 -0.21 1.44", "O -4.08 -0.21 -1.44", "O 0.35 -0.20 4.38", "O 0.35 -0.20 -4.38", "Ge -0.51 3.38 2.88", "Ge -0.51 3.38 -2.88", "O 0.33 4.24 1.44", "O 0.33 4.24 -1.44"], "highest_saddle": ["Pt 0.00 0.00 0.00", "O 1.64 -1.00 -0.63", "O 1.00 1.64 0.64", "O -1.64 1.00 -0.64", "O -0.99 -1.65 0.63", "Ge -2.54 0.09 0.76", "Ge 0.10 2.54 -0.76", "Ge -0.09 -2.54 -0.76", "Ge 2.54 -0.09 0.76", "O -1.41 0.88 2.11", "O -0.88 -1.42 -2.10", "O 0.89 1.41 -2.11", "O 1.42 -0.89 2.10", "Ge -2.29 -0.01 -2.15", "Ge 0.00 2.30 2.15", "Ge 0.01 -2.30 2.15", "Ge 2.30 0.00 -2.14", "O -3.13 -0.87 -0.70", "O -0.87 3.13 0.70", "O 3.14 0.87 -0.70", "O 0.87 -3.14 0.70", "O -1.34 0.84 -3.53", "O -0.84 -1.35 3.53", "O 0.84 1.34 3.53", "O 1.35 -0.84 -3.53", "O -3.10 -0.87 2.17", "O -0.86 3.10 -2.17", "O 0.87 -3.10 -2.17", "O 3.10 0.87 2.17", "O -3.71 1.41 0.74", "O 1.42 3.72 -0.74", "O -1.41 -3.72 -0.74", "O 3.72 -1.42 0.74", "Ge -2.19 0.02 3.58", "Ge 0.02 2.19 -3.58", "Ge -0.02 -2.20 -3.58", "Ge 2.20 -0.02 3.58", "O -3.61 1.36 -2.14", "O 1.36 3.61 2.14", "O -1.36 -3.61 2.14", "O 3.61 -1.36 -2.14"]}, "warnings_in_any_run_including_those_set_aside": {"cutoff_below_recommended": "The cutoff of 420 eV is below the recommended 500 eV.", "changed_orbitals": "An atom's p, d or f electrons moved to other orbitals or atoms between two SCF runs.", "neb_electronic_states": "The barrier may be based on energies from two different electronic states.", "neb_end_point": "The last end point is at least 0.464 eV higher than another geometry on the same side of the energy maximum, so the barrier from this end point is underestimated.", "lost_moment": "An atom or the cell lost its initial magnetic moment."}, "run_times": ["a first look at one charge, with several r²SCAN relaxations side by side, in our DFT code (97 atoms): 338 s on 16 vCPUs (AMD EPYC).", "a stretch of the search, which is many r²SCAN relaxations and elastic bands, in our DFT code, 3 runs (97 to 289 atoms): 3,443 to 6,733 s each on 16 vCPUs (AMD EPYC).", "r²SCAN single point, in our DFT code, 2 runs (97 atoms): 21 to 27 s each on 16 vCPUs (AMD EPYC).", "r²SCAN single point, at the higher cutoff and on the finer mesh, in our DFT code, 3 runs (289 atoms): 353 to 453 s each on 16 vCPUs (AMD EPYC).", "relaxations in r²SCAN and then in HSE06, in our DFT code (97 atoms): 98 s on 16 vCPUs (AMD EPYC).", "elastic bands in r²SCAN and then in HSE06, with their ends' relaxations, in our DFT code, 2 runs (97 atoms): 441 to 626 s each on 16 vCPUs (AMD EPYC).", "HSE06 single point, in our DFT code (97 atoms): 62 s on 16 vCPUs (AMD EPYC).", "r²SCAN single points that test a closed shell against spin-polarised states, in our DFT code (289 atoms): 872 s on 16 vCPUs (AMD EPYC).", "r²SCAN and HSE06 single points that test a closed shell against spin-polarised states, in our DFT code, 2 runs (97 atoms): 383 to 486 s each on 16 vCPUs (AMD EPYC)."]}